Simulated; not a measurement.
{"formula": "ZnInON", "space_group": "Pmc2_1", "property": "large polarons", "method": {"name": "r²SCAN, by Fröhlich's model and Feynman's solution of it, from the band masses, the Born charges and the vibrations at Γ", "program": "dft", "known_error": "In our tests on six simple semiconductors and halides, the electrons' coupling lay within 20% of the value that follows from measurements in five (listed by Devreese, arXiv:cond-mat/0004497) and was half of it in CuCl (whose measured phonon we took from memory), and holes, edges of d or f bands and compounds of Pb, Bi or Po weren't tested."}, "notes": ["Spin–orbit coupling is left out. Where an edge is made of the levels of In, other than s levels, it can change that carrier's mass severalfold, and the other values change with the mass.", "Masses are in electron masses, at the polar phonons' energy from each band edge, and α is the Fröhlich coupling. The model leaves out short-range forces, which can trap a carrier whatever its α.", "Here k is in the reciprocal vectors of the cell that is given.", "The remaining notes are on the crystal's structure and ground state.", "The gap of an oxide of Zn, Cd, In or tetravalent Sn in r²SCAN is often half the real one."], "caution": "Some of these results are doubtful; see the notes after them.", "values": {"electron_frohlich_coupling": 0.304, "electron_polaron_binding_meV": 18, "electron_polaron_mass_m_e": 0.091, "hole_frohlich_coupling": 1.69, "hole_polaron_binding_meV": 104, "hole_polaron_mass_m_e": 2.9, "mean_longitudinal_polar_phonon_meV": 61}, "structure": {"cell": {"a": 3.48, "b": 5.803, "c": 5.474}, "sites": [["Zn", "2a", 0, 0.1532, 0], ["In", "2b", 0.5, 0.3176, 0.4899], ["O", "2b", 0.5, 0.3267, 0.8824], ["N", "2a", 0, 0.1616, 0.3601]], "relaxed_in": "r²SCAN", "starting_structure": "a calculated one from the Open Quantum Materials Database"}, "ground_state": {"method": "r²SCAN", "program": "dft", "energy_above_hull_meV_per_atom": 58, "magnetic_order": "none"}, "notes_on_the_results": {"notes": ["ε∞ is 6.95 and ε₀ is 13.2, and 1/ε∞ − 1/ε₀, as a mean over directions, is 0.0681. The longitudinal polar modes that screen most lie between 40 and 81 meV.", "Electrons, at Γ: the conductivity mass is 0.086, and α uses ⟨√m⟩² = 0.086. Summed over the polar modes, α is 0.30, and with a mean phonon of 61 meV the length √(ħ/2mω) is 27.0 Å. The polaron is bound by 18.5 meV, and its mass is 0.091.", "Holes, at a point near k = (0, 0.05, 0): the conductivity mass is 2.0, and α uses ⟨√m⟩² = 2.7. Summed over the polar modes, α is 1.69, and with a mean phonon of 61 meV the length √(ħ/2mω) is 4.9 Å. That is only a few atomic spacings, so the model's values are rough. The polaron is bound by 104 meV, and its mass is 2.9. By direction and band, the masses run from about 1.6 to 7.6 or more, so one mass stands for them only roughly.", "With so narrow a calculated gap, ε∞ and a light band's mass can be far off, and the polarons' values with them."]}, "run_times": {"this_property": ["r²SCAN DFPT Γ-point phonons, permittivity and Born charges with their ground state (8 atoms, 350 k-points, further k-points of its own for the field's response): 97 s on 16 vCPUs (Intel Xeon).", "r²SCAN single point with band energies, 3 runs (8 atoms, 192 k-points): from 11 s (bands at 1 k-point) to 22 s (bands at 99 k-points) on 4 vCPUs (Intel Xeon), summing to 50 s.", "Together these used 29 vCPU-minutes."]}}